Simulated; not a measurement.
{"formula": "YbCdPb", "space_group": "P-62m", "property": "phonon-limited electrical resistivity", "method": {"name": "Harmonic phonons and their coupling to the electrons by linear response in r²SCAN, without spin–orbit coupling, and then the Boltzmann equation, whose result our own script scales to the converged plasma energy", "program": "dft", "known_error": "In our tests it gave 0.35 to 1.6 times the measured resistivities of 37 compounds, and typically 0.85 times, but no crystal in those tests has f electrons among its bands."}, "notes": ["The mesh of phonons stands for a supercell 15 Å wide. The electrons' smearing of 0.4 eV, with which the phonons were calculated, can hide a weak charge-density wave. For the sums over the Fermi surface, the phonons and their coupling were interpolated onto a much denser mesh.", "The resistivity that is given without an axis is the inverse of the conductivity's mean over directions, the mean free path is a mean too, and the plasma energy a root mean square.", "The remaining notes are on the crystal's structure and ground state.", "r²SCAN binds trivalent Yb too weakly, by about 0.6 eV for each Yb atom beyond its usual error, and divalent YbCl₂ by 0.4, in our tests against measurement. It also puts Yb's filled 4f levels too high, which narrows the gap of a compound of divalent Yb or closes it."], "caution": "The crystal's structure or ground state is in some doubt; see the notes after the results.", "values": {"resistivity_300K_microohm_cm": 74, "resistivity_by_axis_300K_microohm_cm": {"a": 94, "c": 51}, "resistivity_rise_300K_percent_per_K": 0.34, "resistivity_77K_microohm_cm": 17, "resistivity_of_8nm_wire_along_best_of_three_axes_300K_microohm_cm": null, "current_weighted_mean_free_path_300K_nm": 10, "drude_lifetime_300K_fs": 22, "electronic_thermal_conductivity_by_wiedemann_franz_300K_W_per_m_K": 10, "plasma_energy_eV": 1.7, "plasma_energy_by_axis_eV": {"a": 1.6, "c": 2.0}, "root_mean_square_fermi_speed_1e6_m_per_s": 0.29, "states_of_both_spins_at_fermi_level_per_eV_per_atom": 0.38, "electron_phonon_coupling_lambda": null, "transport_electron_phonon_coupling": 0.23, "phonon_energy_below_which_half_of_the_transport_coupling_lies_meV": 6.8, "phonon_energy_below_which_half_of_the_resistivity_at_77K_lies_meV": 5.6}, "structure": {"cell": {"a": 7.746, "c": 4.688}, "sites": [["Yb", "3f", 0.423, 0, 0], ["Cd", "3g", 0.7504, 0, 0.5], ["Pb", "1a", 0, 0, 0], ["Pb", "2d", "1/3", "2/3", 0.5]], "relaxed_in": "r²SCAN", "starting_structure": "a calculated one from the Materials Project"}, "ground_state": {"method": "r²SCAN", "program": "dft", "energy_above_hull_meV_per_atom": 0, "magnetic_order": "none"}, "notes_on_the_results": {"notes": ["In μΩ cm, the resistivity is 1207 times the transport coupling, λ_tr, over the square of the plasma energy in eV, times 0.99 for how fully 300 K excites the phonons, and times 0.79 for the rest: the current favours the states that scatter least, and the bands change within kT of the Fermi level. The rise with temperature and the value at 77 K are by Ziman's formula, which at 77 K lay 10 to 80% above the full Boltzmann equation in our tests.", "A square wire 8 nm wide along c, the best of three directions at right angles, would have 107 μΩ cm, if its walls scatter every electron diffusely. That isn't converged, so it isn't among the values.", "The mean free path isn't scaled to the converged plasma energy, and its convergence with the mesh for the Fermi surface wasn't checked. With an eighth of the points on the mesh for the Fermi surface, the resistivity comes out 6% lower, and changes by up to 10% along single directions, and the wire's differs by 39%. That is usually mostly the coarser mesh's own error, and no error bar. The full mesh's density of states is within 3% of the converged one. There were 2 runs, in which the phonons' mesh, the k-points and the Fermi surface's mesh stood for supercells of the following widths. At 14, 28 and 84 Å, the interpolated phonons lacked their usual correction, and λ was 0.23. The run at 15, 31 and 93 Å gave this result. The usual correction of the interpolated phonons, from a finer mesh of k-points, couldn't be had, so they are interpolated plainly, which can put λ a fifth or more off.", "r²SCAN treats the f electrons of Yb as ordinary band electrons, which is wrong where they are nearly localised. Their repulsion, which is left out, makes them heavier and scatters the carriers, so the real resistivity may be several times higher. Spin–orbit coupling is left out, which may matter with Yb and Pb.", "λ comes out at 0.22, but isn't among the values, since it isn't shown to be converged with the meshes.", "The calculation of its superconductivity also tried meshes that this one didn't, and came to λ = 0.24.", "The remaining notes are on the crystal's structure and ground state.", "Spin–orbit coupling takes the ground state's density of states at the Fermi level from 0.32 to 0.73 per eV per atom. So large a change may come from a sharp peak, and is then unreliable."]}, "run_times": {"this_property": ["r²SCAN single point, 2 runs (9 atoms): 12 s (45 k-points) and 27 s (539 k-points) on 4 vCPUs (AMD EPYC).", "r²SCAN relaxation (9 atoms, 200 k-points, 2 steps): 24 s on 4 vCPUs (AMD EPYC).", "r²SCAN DFPT electron–phonon coupling with its ground state, Boltzmann resistivity and Eliashberg equations, 2 runs (9 atoms): 84 min (96 k-points, 12-point q-mesh, 2,592-point fine k- and q-mesh) and 2.4 h (128 k-points, 16-point q-mesh, 3,456-point fine k- and q-mesh) on 60 vCPUs (AMD EPYC).", "Together these used 228 vCPU-hours."]}}